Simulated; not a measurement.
{"formula": "Bi2Te2O5(TeO3)2", "space_group": "P2_1/c", "property": "point defect", "of": {"defect": "Bi on Te's site", "site": ["Te", "4e", 0.1827, 0.6431, 0.0722]}, "method": {"name": "DD-RSH-CAM supercell at one k-point, with the atoms held where r²SCAN left them after a search in PBEsol, and corrected for its size", "program": "VASP 6.6.1, with our DFT code for the band gap and the permittivities, and pydefect 0.10.1 for the correction", "known_error": "This sort of defect wasn't checked systematically, but donors' levels deeper than 0.1 eV were 0.4 eV from measured ones on average, and anion vacancies' 0.2 eV."}, "notes": ["VASP then ran DD-RSH-CAM on four of the defect's structures and on the perfect cell, with the atoms held. Those are the states that were stable in r²SCAN or might become so, and the hybrid hasn't tested any other charge. The valence-band top is the perfect cell's highest level, moved by r²SCAN's step from its k-point to the true top, and the gap of 4.8 eV is DD-RSH-CAM's by our DFT code. These values leave out spin–orbit coupling, which narrows the ground state's gap by 0.27 eV. DD-RSH-CAM's share of exact exchange falls from 100% at short range to 20% at long range, which is the inverse of the crystal's electronic permittivity, and is half way between at 0.4 Å.", "Only the nearest neighbours are listed, so longer bonds may be left out.", "In our tests on nine oxides of Zn, Cd or main-group metals, DD-RSH-CAM's gap was always wider than the measured one, by 0.7 eV on average. So this gap may be too wide, and levels may lie nearer one edge or both than is given.", "The remaining notes are on the crystal's structure and ground state.", "Without spin–orbit coupling, the gap in r²SCAN of a compound of Pb, Bi or Po can be far wider than the real one, as it is in PbTe and Bi₂Te₃.", "With spin–orbit coupling a gap in r²SCAN is usually too narrow, so it needn't be nearer the real one than the gap without."], "caution": "Some of these results are doubtful; see the notes after them.", "values": {"host_band_gap_eV": 4.83, "stable_charges": null, "transition_levels": [{"charges": "+1/-1", "above_valence_band_eV": null, "below_conduction_band_eV": null}]}, "structure": {"cell": {"a": 7.019, "b": 8.015, "c": 19.64, "beta": 105.76}, "sites": [["Bi", "4e", 0.143, 0.1183, 0.0778], ["Bi", "4e", 0.347, 0.6106, 0.915], ["Te", "4e", 0.0351, 0.1643, 0.2542], ["Te", "4e", 0.1827, 0.6431, 0.0722], ["Te", "4e", 0.3395, 0.1197, 0.926], ["Te", "4e", 0.4874, 0.0846, 0.7424], ["O", "4e", 0.0571, 0.6762, 0.9702], ["O", "4e", 0.0637, 0.6466, 0.3444], ["O", "4e", 0.0991, 0.0717, 0.958], ["O", "4e", 0.2062, 0.5226, 0.7666], ["O", "4e", 0.2077, 0.154, 0.7493], ["O", "4e", 0.2439, 0.169, 0.3925], ["O", "4e", 0.321, 0.6544, 0.5836], ["O", "4e", 0.3673, 0.519, 0.0373], ["O", "4e", 0.3856, 0.6033, 0.1885], ["O", "4e", 0.4616, 0.1724, 0.0218], ["O", "4e", 0.4765, 0.224, 0.6649]], "relaxed_in": "r²SCAN", "starting_structure": "a measured one from the Crystallography Open Database"}, "ground_state": {"method": "r²SCAN", "program": "our DFT code", "energy_above_hull_meV_per_atom": 0, "magnetic_order": "none"}, "notes_on_the_results": {"notes": ["Charges from +1 to −1 were calculated, in a supercell of 136 atoms whose images lie 10.7 Å apart. There, at one mean-value k-point, away from Γ, VASP relaxed ten defect structures with PBEsol, and then, with r²SCAN, the best at each charge that the defect held. A relaxation stops, often at its first step in the second functional, once it is predicted to gain under 4 meV more in the first or 8 meV in the second, and that gain is counted. One that runs out of steps may have up to 50 meV left. The size correction (after Kumagai and Oba) uses a static permittivity of 25 to 30 by axis. Of three sites it is on the one that is lowest at a charge of −1, by 0.00 and 0.06 eV in PBEsol. Its other charges were started only there, and on another site its levels may differ. Of the four sites that Te has, only three were calculated.", "The study in r²SCAN has these doubts. At a charge of +1, but for the move of the valence-band top to HSE06's, holes are bound hardly more deeply than in the perfect crystal, if at all, and may lie on the host. So that charge isn't counted. The charge 0 misses being stable by 0.42 eV. But its hole is taken to move with the valence-band top from r²SCAN to HSE06, which adds 0.50 eV, while those at +1 aren't, in much the same structure. So it may be stable, and its energy and levels aren't settled. Whether a charge more positive than 0 is stable isn't known, since that turns on an energy that this method can't give. The hybrid ran only on its structures, so a level beside a charge of +1 isn't settled here either.", "As the Fermi level rises through the gap, the defect's charge seems to go from +1 to −1. (+1/−1) isn't settled, and came out 1.67 eV above the valence-band top and 3.16 eV below the conduction-band bottom. It takes more than one electron at once (negative U), and there the charge 0 lies 0.52 eV higher.", "Counting from the valence-band top, the study from r²SCAN's energies, in HSE06's gap of 4.1 eV, has (+1/−1) at 1.17 eV. That puts (+1/−1) 2.90 eV below HSE06's conduction-band bottom. Not all of that study's levels are settled.", "At a charge of −1, it has 4 O at 2.14 to 2.51 Å, where Te had 4 O at 1.87 to 2.36 Å. At a charge of +1, it has 4 O at 2.13 to 2.45 Å, where Te had 4 O at 1.87 to 2.36 Å (of which 1 O is now 2.68 Å away), and 2 O atoms have moved 1.3 to 1.4 Å off their sites.", "At a charge of +1, DD-RSH-CAM leaves a force of 1.4 eV/Å, net of any in the perfect cell, on an atom, so that state might gain up to some tenths of an eV by relaxing.", "The remaining notes are on the crystal's structure and ground state.", "The ground state's band edges weren't searched for again with spin–orbit coupling, so its gap with that may be too wide."]}, "run_times": {"this_property": ["Our DFT code, r²SCAN DFPT permittivity and Born charges with their ground state (68 atoms, 12 k-points, further k-points of its own for the field's response): 1.8 min on 16 vCPUs (AMD EPYC).", "Our DFT code, RPA@r²SCAN dielectric matrix at one q-point with its ground state (68 atoms, 2 k-points, 4,436 empty bands, 100 eV screening cutoff): 16 min on 16 vCPUs (AMD EPYC).", "Our DFT code, DD-RSH-CAM single point (68 atoms, 4 k-points): 4.4 min on 32 vCPUs (AMD EPYC).", "Our DFT code, DD-RSH-CAM's screened stand-in single point with band energies (68 atoms, 4 k-points, bands at 3 k-points): 8.0 min on 32 vCPUs (AMD EPYC).", "Our DFT code, r²SCAN single point (68 atoms, 12 k-points): 15 s on 16 vCPUs (AMD EPYC).", "Our DFT code, HSE06 single point with band energies (68 atoms, 4 k-points, bands at 3 k-points): 6.6 min on 32 vCPUs (AMD EPYC).", "Our DFT code, r²SCAN single point with band energies (68 atoms, 24 k-points, bands at 4 k-points): 29 s on 16 vCPUs (AMD EPYC).", "Our DFT code, r²SCAN DFPT Γ-point phonons, permittivity and Born charges with their ground state (68 atoms, 12 k-points, further k-points of its own for the field's response): 11 min on 16 vCPUs (AMD EPYC).", "Our DFT code, r²SCAN DFPT Γ-point phonons with their ground state (68 atoms, 40 k-points): 42 min on 16 vCPUs (AMD EPYC).", "pydefect, finite-size charge corrections, 20 runs: 2 to 7 s each on 4 vCPUs, summing to 70 s.", "Its runs, timed or not, include those on the perfect crystal, and the semilocal search for the defect's structures."]}}